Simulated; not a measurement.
{"formula": "CuP4N7", "space_group": "Pmn2_1", "property": "electric field gradients and quadrupole couplings", "method": {"name": "r²SCAN", "program": "dft", "known_error": "In our tests on 74 crystals, 83 quadrupole couplings of various elements lay typically 10% from the measured ones, and within 25% four times in five, though small ones can be far off."}, "notes": ["The gradients are for atoms at rest. Vzz is the tensor's principal value of largest size. A coupling is the size of eQVzz/h, for the isotope's tabulated quadrupole moment Q (Stone, IAEA, INDC(NDS)-0833, 2021). A site's number counts its element's sites in the structure's order.", "The remaining notes are on the crystal's structure and ground state.", "The gap in r²SCAN is typically 20 to 30% too narrow, by our tests."], "caution": "Some of these results are doubtful; see the notes after them.", "structure": {"cell": {"a": 12.076, "b": 4.962, "c": 4.647}, "sites": [["Cu", "2a", 0, 0.1624, 0], ["P", "4b", 0.1197, 0.6686, 0.0815], ["P", "4b", 0.2491, 0.8242, 0.553], ["N", "2a", 0, 0.7665, 0.9732], ["N", "4b", 0.1384, 0.7311, 0.4125], ["N", "4b", 0.1413, 0.3553, 1.0002], ["N", "4b", 0.2179, 0.8693, 0.9096]], "relaxed_in": "r²SCAN", "starting_structure": "a calculated one from the Alexandria database"}, "values": {"sites": {"Cu": {"Vzz_1e21_V_per_m2": 11.5, "asymmetry": 0.04, "Vzz_axis": "along c", "isotope": "63Cu", "quadrupole_coupling_size_MHz": 61.4, "highest_NQR_line_MHz": 30.7}, "P1": {"Vzz_1e21_V_per_m2": 5.86, "asymmetry": 0.27}, "P2": {"Vzz_1e21_V_per_m2": -5.15, "asymmetry": 0.77}, "N1": {"Vzz_1e21_V_per_m2": 5.95, "asymmetry": 0.98, "isotope": "14N", "quadrupole_coupling_size_MHz": 2.94, "highest_NQR_line_MHz": 2.93}, "N2": {"Vzz_1e21_V_per_m2": 5.6, "asymmetry": 0.44, "isotope": "14N", "quadrupole_coupling_size_MHz": 2.77, "highest_NQR_line_MHz": 2.38}, "N3": {"Vzz_1e21_V_per_m2": 5.46, "asymmetry": 0.91, "isotope": "14N", "quadrupole_coupling_size_MHz": 2.7, "highest_NQR_line_MHz": 2.64}, "N4": {"Vzz_1e21_V_per_m2": -9.22, "asymmetry": 0.09, "isotope": "14N", "quadrupole_coupling_size_MHz": 4.56, "highest_NQR_line_MHz": 3.52}}}, "ground_state": {"method": "r²SCAN", "program": "dft", "energy_above_hull_meV_per_atom": 22, "magnetic_order": "none"}, "notes_on_the_results": {"notes": ["Among the atoms of Cu, Vzz lies along 2 different directions.", "By Löwdin's projections, Cu's d orbitals hold 9.78 electrons, and dxy + dx²−y² − (dxz + dyz)/2 − dz² is −0.06, with z along the axis of Vzz. These counts move charge from anions to cations, so they compare only between sites with like neighbours, and to about 0.03 electron. A positive imbalance makes Vzz more positive, but uneven p orbitals, which aren't counted, often outweigh it.", "Where the asymmetry is near 1, Vzz's sign and axis say little."]}, "run_times": {"this_property": ["r²SCAN single point with electric field gradients (24 atoms, 128 k-points): 46 s on 4 vCPUs (AMD EPYC).", "r²SCAN single point (24 atoms, 128 k-points): 55 s on 4 vCPUs (AMD EPYC).", "Together these used 6.7 vCPU-minutes."]}}